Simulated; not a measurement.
{"formula": "Na3MnSiO4(BO3)", "space_group": "P2_1/m", "property": "electric field gradients and quadrupole couplings", "method": {"name": "r²SCAN+U (U = 1.7 eV on Mn)", "program": "dft", "known_error": "In our tests on 74 crystals, none a known magnet or with a U, 83 quadrupole couplings lay typically 10% from the measured ones, but small ones can be far off, and in four salts with nearly degenerate d orbitals Fe's Mössbauer splittings were mostly 1.6 to 3 times too large."}, "notes": ["The gradients are for atoms at rest. Vzz is the tensor's principal value of largest size. A coupling is the size of eQVzz/h, for the isotope's tabulated quadrupole moment Q (Stone, IAEA, INDC(NDS)-0833, 2021). A site's number counts its element's sites in the structure's order.", "The gradients are those of the magnetic state, whose order, uneven filling of the orbitals or slight distortion can give a site a gradient or an asymmetry that the structure's symmetry forbids. Where it makes a site's atoms differ, the largest is given. An NQR line leaves out the hyperfine field of that order, which would split it.", "The remaining notes are on the crystal's structure and ground state.", "In our tests on oxides, the gap in r²SCAN with a U missed measured ones by 0.5 eV on average, and was about as often too wide as too narrow.", "r²SCAN+U can choose the wrong magnetic order, or give one to a crystal that really has none."], "caution": "Some of these results are doubtful; see the notes after them.", "values": {"sites": {"Na1": {"Vzz_1e21_V_per_m2": 1.52, "asymmetry": 0.69, "isotope": "23Na", "quadrupole_coupling_size_MHz": 3.81, "highest_NQR_line_MHz": 2.05}, "Na2": {"Vzz_1e21_V_per_m2": -1.43, "asymmetry": 0.85, "isotope": "23Na", "quadrupole_coupling_size_MHz": 3.6, "highest_NQR_line_MHz": 2.0}, "Mn": {"Vzz_1e21_V_per_m2": 1.5, "asymmetry": 0.79, "isotope": "55Mn", "quadrupole_coupling_size_MHz": 11.9, "highest_NQR_line_MHz": 3.27}, "Si": {"Vzz_1e21_V_per_m2": -0.44, "asymmetry": 0.05}, "B": {"Vzz_1e21_V_per_m2": 2.53, "asymmetry": 0.42, "Vzz_axis": "along b", "isotope": "11B", "quadrupole_coupling_size_MHz": 2.48, "highest_NQR_line_MHz": 1.28}, "O1": {"Vzz_1e21_V_per_m2": 8.63, "asymmetry": 0.15, "isotope": "17O", "quadrupole_coupling_size_MHz": 5.34, "highest_NQR_line_MHz": 1.6}, "O2": {"Vzz_1e21_V_per_m2": -6.47, "asymmetry": 0.98, "isotope": "17O", "quadrupole_coupling_size_MHz": 4.0, "highest_NQR_line_MHz": 1.06}, "O3": {"Vzz_1e21_V_per_m2": 7.59, "asymmetry": 0.66, "isotope": "17O", "quadrupole_coupling_size_MHz": 4.7, "highest_NQR_line_MHz": 1.32}, "O4": {"Vzz_1e21_V_per_m2": -4.44, "asymmetry": 0.69, "isotope": "17O", "quadrupole_coupling_size_MHz": 2.75, "highest_NQR_line_MHz": 0.767}, "O5": {"Vzz_1e21_V_per_m2": -5.63, "asymmetry": 0.88, "isotope": "17O", "quadrupole_coupling_size_MHz": 3.49, "highest_NQR_line_MHz": 0.94}, "O6": {"Vzz_1e21_V_per_m2": 8.37, "asymmetry": 0.34, "isotope": "17O", "quadrupole_coupling_size_MHz": 5.18, "highest_NQR_line_MHz": 1.52}}}, "structure": {"cell": {"a": 5.191, "b": 6.37, "c": 8.824, "beta": 92.36}, "sites": [["Na", "2e", 0.2289, 0.25, 0.0817], ["Na", "4f", 0.2542, 0.5112, 0.7358], ["Mn", "2e", 0.7838, 0.25, 0.6671], ["Si", "2e", 0.2789, 0.25, 0.4289], ["B", "2e", 0.7221, 0.25, 0.9318], ["O", "2e", 0.108, 0.25, 0.5768], ["O", "2e", 0.5284, 0.25, 0.8169], ["O", "2e", 0.5864, 0.25, 0.4801], ["O", "2e", 0.6856, 0.25, 0.0796], ["O", "2e", 0.9609, 0.25, 0.8646], ["O", "4f", 0.2145, 0.0506, 0.3171]], "relaxed_in": "r²SCAN+U (U = 1.7 eV on Mn)", "starting_structure": "a calculated one from the Materials Project"}, "ground_state": {"method": "r²SCAN+U", "program": "dft", "energy_above_hull_meV_per_atom": 16, "magnetic_order": "antiferromagnetic"}, "notes_on_the_results": {"notes": ["By Löwdin's projections, B's p orbital along the axis of Vzz holds 0.59 electrons, and the two across it 0.65 each on average. These counts move charge from anions to cations, so they compare only between sites with like neighbours, and to about 0.03 electron. In our tests an imbalance of under 0.2 electron followed the gradient poorly.", "Where the asymmetry is near 1, Vzz's sign and axis say little."]}, "run_times": {"this_property": ["r²SCAN+U single point with electric field gradients (52 atoms, 60 k-points, spin-polarised): 1.8 min on 16 vCPUs (Intel Xeon).", "r²SCAN+U single point (52 atoms, 60 k-points, spin-polarised): 85 s on 16 vCPUs (Intel Xeon).", "Together these used 51 vCPU-minutes."]}}